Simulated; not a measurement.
{"formula": "La3CuAg2", "space_group": "Cmmm", "property": "relaxed structure and formation energy", "method": {"name": "r²SCAN", "program": "dft", "known_error": "On alloys and other crystals with few anions or none in our tests, it missed measured formation enthalpies by 0.05 eV per atom and volumes by 1.5% on average. Its competing phases and elements may have used any of our builds. Put on one zero, their energies agreed within 0.13 meV per atom in nine of ten, but about one magnetic run in fifty ended in another state."}, "notes": ["A learned potential took the relaxation's first steps, and DFT finished it. No distortion of lower symmetry was looked for, except any that an order of spins or orbitals brings, so the crystal may be unstable against one.", "The hull is built from a list of measured and predicted phases of these elements, in the same method. Most of those were relaxed by a learned potential and then loosely by DFT, which in a few left the potential's cell as it was.", "In our tests the cohesive energies of 22 transition metals missed by 0.4 eV per atom on average, and a compound carries its elements' errors in proportion.", "The states at the Fermi level are averaged over about 0.1 eV.", "A label such as La1 counts that element's sites, in the structure's order.", "The formation energy is relative to double hcp La, fcc Cu and fcc Ag."], "caution": "Some of these results are doubtful; see the notes after them.", "structure": {"cell": {"a": 5.313, "b": 15.939, "c": 3.754}, "sites": [["La", "2a", 0, 0, 0], ["La", "4i", 0, 0.344, 0], ["Cu", "2c", 0.5, 0, 0.5], ["Ag", "4j", 0, 0.1762, 0.5]], "relaxed_in": "r²SCAN", "before_relaxation": {"source": "a calculated one from the Alexandria database", "space_group": "Cmmm", "cell": {"a": 5.375, "b": 16.06, "c": 3.728}, "sites": [["La", "2a", 0, 0, 0], ["La", "4i", 0, 0.3437, 0], ["Cu", "2c", 0.5, 0, 0.5], ["Ag", "4j", 0, 0.1751, 0.5]]}}, "values": {"formation_energy_eV_per_atom": -0.207, "energy_above_hull_meV_per_atom": 26, "cohesive_energy_eV_per_atom": 3.78, "band_gap_eV": 0.0, "states_at_fermi_level_per_eV_per_atom": 0.72, "unenhanced_sommerfeld_coefficient_mJ_per_K2_per_mol_of_atoms": 1.71, "density_g_per_cm3": 7.27, "volume_Å3_per_atom": 26.5, "magnetic_order": "none", "dimensions_of_bonding": 3, "is_polar": false, "nearest_neighbours_Å": {"La–Cu": 3.12, "La–Ag": 3.27}, "neighbours": {"La1": "4 Cu at 3.25 Å, 4 Ag at 3.38 Å and 6 La (4 at 3.64 and 2 at 3.75 Å)", "La2": "2 Cu at 3.12 Å, 6 Ag at 3.27 Å and 6 La (2 at 3.64, 2 at 3.75 and 2 at 4.00 Å)", "Cu": "8 La (4 at 3.12 and 4 at 3.25 Å) [cube]", "Ag": "8 La (6 at 3.27 and 2 at 3.38 Å) and 4 Ag (2 at 3.55 and 2 at 3.75 Å)"}, "shortest_distances_of_other_pairs_Å": {"Cu–Cu": 3.75, "Cu–Ag": 3.87}, "lowest_mixture_of_other_formulas": [{"formula": "LaAg", "space_group": "Pnma", "share_of_atoms": 0.667, "formation_energy_eV_per_atom": -0.268, "structure_is_by_analogy": true}, {"formula": "LaCu", "space_group": "Pnma", "share_of_atoms": 0.333, "formation_energy_eV_per_atom": -0.162, "structure_is_from": "the Materials Project"}], "energy_above_that_mixture_meV_per_atom": 26}, "notes_on_the_results": {"notes": ["Another structure of this formula, one from Alexandria in space group P4/mmm, lies 2 meV per atom below the crystal, which counts as a tie, and has nearly the same volume.", "No lower state came from starting with parallel or opposed spins."]}, "run_times": {"relaxation_and_ground_state": ["The learned potential PET-MAD, first guess at the structure, which DFT may not use (6 atoms): 12 s on 4 vCPUs (AMD EPYC).", "r²SCAN single point, 13 runs: from 9 s (6 atoms, 240 k-points, light settings) to 79 s (12 atoms, 120 k-points, spin-polarised, light settings) on 4 vCPUs, summing to 6.3 min.", "r²SCAN relaxation (6 atoms, 240 k-points, 5 steps): 25 s on 4 vCPUs (Intel Xeon).", "r²SCAN relaxation (6 atoms, 560 k-points, 4 steps): 12 s on 16 vCPUs (AMD EPYC).", "r²SCAN single point with band energies (6 atoms, 288 k-points, bands at 236 k-points): 7 s on 16 vCPUs (AMD EPYC).", "Together these used 33 vCPU-minutes."]}}